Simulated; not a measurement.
{"formula": "C2H4CdN8O2", "space_group": "P-1", "property": "point defect", "of": {"defect": "O vacancy", "site": ["O", "2i", 0.1465, 0.4175, 0.6959]}, "method": {"name": "HSE06 supercell at one k-point, with the atoms held where r²SCAN+rVV10 left them after a search in PBEsol, and corrected for its size", "program": "VASP 6.6.1, with our DFT code for the band gap and the permittivities, and pydefect 0.10.1 for the correction", "known_error": "Seven anion vacancies' levels were 0.5 eV from measured ones on average."}, "notes": ["Charges from +2 to −2 were calculated, in a supercell of 136 atoms whose images lie 8.9 Å apart. There, at one mean-value k-point, away from Γ, VASP relaxed 16 defect structures with PBEsol, and then, with r²SCAN+rVV10, the best at each charge that the defect held. A relaxation stops, often at its first step in the second functional, once it is predicted to gain under 4 meV more in the first or 8 meV in the second, and that gain is counted. One that runs out of steps may have up to 50 meV left. The size correction (after Kumagai and Oba) uses a static permittivity of 4.8 to 5.8 by axis. Of three sites it is on the one that is lowest at a charge of 0, by 0.19 and 0.27 eV in PBEsol. Its other charges were started only there, and on another site its levels may differ. Of the four sites that O has, only three were calculated.", "Only the nearest neighbours are listed, so longer bonds may be left out.", "The remaining notes are on the crystal's structure and ground state.", "The gap in r²SCAN+rVV10 is typically 20 to 30% too narrow, by our tests."], "caution": "Some of these results are doubtful; see the notes after them.", "values": {"host_band_gap_eV": 4.85, "stable_charges": [2, 0], "transition_levels": [{"charges": "+2/0", "above_valence_band_eV": 1.82, "below_conduction_band_eV": 3.03}]}, "structure": {"cell": {"a": 6.518, "b": 8.926, "c": 13.06, "alpha": 75.16, "beta": 81.02, "gamma": 68.21}, "sites": [["Cd", "2i", 0.2316, 0.4733, 0.2798], ["Cd", "2i", 0.2362, 0.9959, 0.2104], ["C", "2i", 0.2355, 0.642, 0.0382], ["C", "2i", 0.2417, 0.4796, 0.0364], ["C", "2i", 0.2603, 0.9807, 0.4533], ["C", "2i", 0.2649, 0.8175, 0.4552], ["O", "2i", 0.1465, 0.4175, 0.6959], ["O", "2i", 0.1464, 0.9507, 0.7475], ["O", "2i", 0.3687, 0.1153, 0.812], ["O", "2i", 0.3789, 0.6167, 0.7525], ["N", "2i", 0.2204, 0.6863, 0.13], ["N", "2i", 0.2239, 0.3714, 0.1262], ["N", "2i", 0.2248, 0.8395, 0.1013], ["N", "2i", 0.2369, 0.2378, 0.0945], ["N", "2i", 0.2407, 0.8852, 0.9976], ["N", "2i", 0.2477, 0.1987, 0.4951], ["N", "2i", 0.2479, 0.7627, 0.9553], ["N", "2i", 0.249, 0.0456, 0.5362], ["N", "2i", 0.2557, 0.5755, 0.5], ["N", "2i", 0.2569, 0.2241, 0.3916], ["N", "2i", 0.2622, 0.2637, 0.9905], ["N", "2i", 0.2584, 0.6978, 0.5398], ["N", "2i", 0.266, 0.4158, 0.9514], ["N", "2i", 0.2608, 0.6196, 0.3966], ["N", "2i", 0.2642, 0.0895, 0.362], ["N", "2i", 0.2668, 0.7722, 0.3651], ["H", "2i", 0.1875, 0.9786, 0.67], ["H", "2i", 0.1994, 0.4282, 0.6209], ["H", "2i", 0.228, 0.3051, 0.7341], ["H", "2i", 0.2296, 0.8327, 0.7724], ["H", "2i", 0.315, 0.6276, 0.6864], ["H", "2i", 0.2901, 0.0453, 0.8019], ["H", "2i", 0.3269, 0.5397, 0.8087], ["H", "2i", 0.3243, 0.1335, 0.8847]], "relaxed_in": "r²SCAN+rVV10", "starting_structure": "a measured one from the Crystallography Open Database"}, "ground_state": {"method": "r²SCAN+rVV10", "program": "our DFT code", "energy_above_hull_meV_per_atom": 214, "magnetic_order": "none"}, "notes_on_the_results": {"notes": ["VASP then ran HSE06 on three of the defect's structures and on the perfect cell, with the atoms held. Those are the states that were stable in r²SCAN or might become so, and the hybrid hasn't tested any other charge. The valence-band top is the perfect cell's highest level, moved by r²SCAN's step from its k-point to the true top, and the gap of 4.8 eV is HSE06's by our DFT code.", "As the Fermi level rises through the gap, the defect's charge goes from +2 to 0. (+2/0) lies 1.82 eV above the valence-band top and 3.03 eV below the conduction-band bottom. It takes more than one electron at once (negative U), and there the charge +1 lies 0.72 eV higher. No negative state was found to be stable in the gap.", "Counting from the valence-band top, the study from r²SCAN+rVV10's energies, in the same gap, has (+2/0) at 1.64 eV.", "At a charge of 0, its 2 nearest H (at first 0.98 Å away) move about 0.6 Å inwards, and two H have formed a bond of 0.74 Å. At a charge of +2, one H atom nearby moves 1.1 Å away from the site, and then has 1 N at 1.02 Å, while one other H atom moves 1.1 Å away from the site, and 6 atoms have between them formed 2 H–O bonds of 0.97 to 1.05 Å and 1 H–N bond of 1.02 Å.", "HSE06 often makes so wide a gap too narrow, by a few tenths of an eV or, in the widest, by over 2 eV, so levels may lie further from one edge or both than is given, and one just inside the true gap may be missed."]}, "run_times": {"this_property": ["Our DFT code, r²SCAN single point, 2 runs (68 atoms): 10 s (18 k-points) and 26 s (72 k-points) on 16 vCPUs (AMD EPYC).", "Our DFT code, r²SCAN single point with band energies, 3 runs (68 atoms): from 19 s (32 k-points, bands at 4 k-points) to 34 s (18 k-points, bands at 70 k-points) on 16 vCPUs, summing to 84 s.", "Our DFT code, HSE06 single point with band energies (68 atoms, 12 k-points, bands at 1 k-point): 3.1 min on 32 vCPUs (Intel Xeon).", "Our DFT code, r²SCAN DFPT Γ-point phonons, permittivity and Born charges with their ground state (68 atoms, 18 k-points, further k-points of its own for the field's response): 3.7 min on 16 vCPUs (AMD EPYC).", "pydefect, finite-size charge corrections, 15 runs: 2 to 4 s each on 4 vCPUs, summing to 42 s.", "Its runs, timed or not, include those on the perfect crystal, and the semilocal search for the defect's structures."]}}